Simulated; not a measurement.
{"formula": "Sr3Pd4Zn4", "space_group": "Immm", "property": "orbital make-up of the electronic states", "method": {"name": "r²SCAN, with Löwdin's projections of the states", "program": "our DFT code", "known_error": "In our tests on 61 crystals, our DFT code and VASP agreed within 0.05 eV on a centre and 1 point on a share nine times in ten, but another choice of orbitals often changes a share by 10 to 60% of itself, and typically moves a centre by 0.1 eV, or by 0.3 for an early metal's d and 0.7 for a metal's p."}, "notes": ["Our DFT code projects the states on free atoms' orbitals, made orthogonal by Löwdin's method, and our own script averages over energy, so counts and shares are approximate.", "A shell's centre is the mean energy of the middle 80% of its filled states, over all its element's atoms, and its marks are the means around their 10% and 90% points. Its count includes its share of the bonds, so a formally empty shell has one too.", "In our tests against measurement (in arXiv:1505.05245 and arXiv:2007.11150), r²SCAN put the d states of Zn and Cd 1.6 to 3.2 eV too high.", "Energies are from the Fermi level, and states are counted down to −12 eV, or −17 for Zn 3d. A shell may have gaps between its marks, so its centre is a mean and needn't be a level. Weight in a distant band can pull a mark far out, and the centre too.", "Densities of states are of both spins, and are converged to about 5%, except beside narrow peaks and in dips. Those at the Fermi level are averaged over about 0.1 eV, so beside a steep edge they take in its tail.", "The empty d shell of Sr is projected on for the shares, and not for the counts.", "The d shell of Sr is wide enough to take in part of the neighbours' states, so its weight at the Fermi level can be too high."], "caution": "Some of these results are doubtful; see the notes after them.", "structure": {"cell": {"a": 4.33, "b": 4.346, "c": 25.871}, "sites": [["Sr", "2a", 0, 0, 0], ["Sr", "4j", 0.5, 0, 0.3518], ["Pd", "4i", 0, 0, 0.4479], ["Pd", "4j", 0.5, 0, 0.198], ["Zn", "4i", 0, 0, 0.25], ["Zn", "4j", 0.5, 0, 0.1002]], "relaxed_in": "r²SCAN", "starting_structure": "a calculated one from the Alexandria database"}, "values": {"filled_shells": {"Pd 4d": {"electrons_per_atom": 9.7, "centre_eV": -2.93, "lower_mark_eV": -4.1, "upper_mark_eV": -2.0}, "Zn 3d": {"electrons_per_atom": 10.0, "centre_eV": -7.35, "lower_mark_eV": -7.5, "upper_mark_eV": -7.2}}, "states_at_the_fermi_level_per_eV_per_atom": 0.38, "mean_states_per_eV_per_atom_in_ranges_from_the_fermi_level": {"−1.5 to 0 eV": 0.32, "−0.3 to 0 eV": 0.36, "0 to 0.3 eV": 0.39, "0 to 1.5 eV": 0.51}, "shares_at_the_fermi_level_percent": {"Sr 4d": 31, "Pd 4d": 14, "Zn 3d": 1, "the rest": 55}, "states_at_the_fermi_level_per_eV_per_atom_of_its_element": {"Sr 4d": 0.43, "Pd 4d": 0.14, "Zn 3d": 0.006}}, "ground_state": {"method": "r²SCAN", "program": "our DFT code", "energy_above_hull_meV_per_atom": 25, "magnetic_order": "none"}, "notes_on_the_results": {"notes": ["Within 1.5 eV of the Fermi level the density of states, per eV and atom and averaged over about 0.1 eV, is highest (0.63) at +1.30 eV. Within 1.5 eV of the Fermi level it is lowest (0.28) at −1.35 eV.", "The rest of the states lies in shells that aren't named, such as most elements' outer s, or in no orbital, as between the atoms. At the Fermi level it is so large that the named shells are a poor description. Most metals' empty p shells aren't projected on, so their neighbours' counts and shares take in part of that weight."]}, "run_times": {"this_property": ["Our DFT code, r²SCAN single point with density of states, 2 runs (11 atoms, 8×8×8 k-mesh, 15×15×15 k-mesh for the density of states): 74 to 79 s each on 16 vCPUs (AMD EPYC).", "Of these, the runs added for the analysis of the shells (methods run: r²SCAN) used 21 vCPU-minutes.", "Of these, the runs added for the analysis of the Fermi level (methods run: r²SCAN) used 20 vCPU-minutes.", "A calculation may also rest on runs that weren't added for it."]}}